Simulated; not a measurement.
{"title": "A matched pair for the selective deposition of Mo: MoO₂Cl₂, with no inhibitor, on H-terminated Si and on HfO₂", "precursor": "MoO₂Cl₂ [dichlorodioxomolybdenum]", "co-reactant": "H₂ [hydrogen]", "series": ["Selective deposition: MoO₂Cl₂ [dichlorodioxomolybdenum], with no inhibitor, on two surfaces. The first is each member in turn, and the second is amorphous HfO₂ with 6.7 OH per nm²"], "method": "Plane-wave PAW DFT, on periodic slabs. Learned potentials quenched any glass and proposed the poses and paths, and r²SCAN+rVV10 refined the lowest, so it gives the structures, bond lengths and charges. The other functionals' energies are single points on those structures, with hybrids only where the slab has a gap. A lower pose or path may exist, and only a few sorts of first reaction were searched.", "known_errors": "Such calculations failed our test of whether they predict a measured selectivity. A kinetic rule, which we fixed beforehand, turned their energies into a call of growth on one surface, on the other, or with no selectivity. It was right for 22 of 50 published cases (44%), where always saying “no selectivity” is right for 25. Of the 25 selective cases it got 6 and had 3 backwards, and it called 9 of the other 25 selective. Where all the functionals agreed it was right for 19 of 38. On 24 further cases it got 11, as does that same guess. This tests the slabs, the energies and that rule together, and says nothing of any one energy's accuracy. The simpler comparisons of rates that are given here weren't tested themselves, and neither they nor the methods' agreement should be read as a forecast of whether or where a film grows. Each surface is one small, ideal patch, which is taken to stay as it is. A rate is that of the most reactive site that was found, however scarce, so a face with few such sites can seem as reactive as one with many. Steps, grain boundaries, dirt, later reactions, the precursor's decomposition in the gas and the growth of nuclei are left out, so a ratio of first steps' rates isn't a film's selectivity. This method's transition states missed our check against measurements: r²SCAN+rVV10 put 18 of 19, mostly of small molecules on silicon and metals, lower against the gas than experiments do, and was off by 0.38 eV on average (76% of their mean size, or 3.7 decades in a rate at 250 °C), and rev-vdW-DF2 by 0.30 eV (59%). A second check judged r²SCAN+rVV10's mean errors by pass marks that we fixed beforehand. Its measurements are mostly of small molecules, and its desorptions mostly of weakly bound ones, near 200 K. The 55 free-energy barriers to desorption from metals were 22% off, mostly too high, which passes, but is no better than guessing one value for all (rev-vdW-DF2 was 30% off, mostly too low, and misses). Without Au and Ag r²SCAN+rVV10's error is 32%, which would miss. The 31 on bare oxides and graphite were 18% off, which passes (rev-vdW-DF2 was 29% off, and misses). The 20 prefactors of desorption were 1.5 decades off, mostly too high, which only just passes, but is no better than guessing one value for all. The 16 free-energy barriers to a first reaction on metals were 26% off, mostly too low, which misses (rev-vdW-DF2 was 26% off, mostly too low, and misses). The 14 free-energy barriers to a layer's decomposition on metals were 51% off, mostly too high, which misses, and is no better than guessing one value for all (rev-vdW-DF2 was 50% off, and misses). The worst was four times too high, in a perfect layer that left its fragments no free site, and 3 more layers gave no value. The 10 chances that a precursor reacts at a collision were 4.2 decades off, too high in 8, which misses, and is no better than guessing one value for all (rev-vdW-DF2 was 4.0 decades off, too high in 8, and misses). About half of those references are our estimates from the dose that saturates a face, whereas the calculation is for its best site. The 12 chances that H₂ or CH₄ reacts at a collision with a metal were 1.6 decades off, too high in 12, which passes (rev-vdW-DF2 was 1.0 decades off, too high in 10, and passes). The 43 full layers' densities were 27% off, which misses. On metals the outcome was right for 42 of 43 molecules that react on heating, and 18 of 27 that leave whole, which misses. Another 5 of its slowest cases hadn't ended. No rate was checked for a precursor of Mo, Ru or Hf, on a native oxide, or for any precursor on a layer. Our H-terminated Si(100) is taken to keep all its H, but a dimer's loss of H₂ costs only 2.2 eV on average in r²SCAN+rVV10. So a hot face has some bare dimers, whose reactions are left out, and can outweigh those that are given.", "definitions": "Energies are electronic ones, in eV, with no zero-point term. A binding energy, a top and a reaction energy count from the surface and the molecule apart, and are negative where they lie lower. A reaction's top is its highest saddle, or what stands in for one, and its products may lie higher still. Its barrier is that top above the whole molecule's bound state, as it's given. No barrier was searched between that state and the gas or a path's start, so the desorption barrier is taken as the binding's size. A reaction's values are those of the site where its path was followed, and its product may lie lower at another. A table of the fastest reaction's rates takes each method's own fastest at each temperature. A star marks what is bound to the surface, and ·H a molecule or ligand that has taken up a hydrogen.", "rates": {"about": "Rates are by transition-state theory, from each named method's energies on r²SCAN+rVV10's structures, with a value for each temperature. The spread is the range of the methods' logarithms. rev-vdW-DF2 and optB88-vdW are close kin, so their agreement shows little. Gases are ideal, with their translation, rigid rotation, symmetry number and spin. Calculated vibrations are r²SCAN+rVV10's harmonic ones, of the whole molecule and of the surface's light atoms that it engages. A small imaginary one counts as real, and any under 50 cm⁻¹ is raised to that. Estimated vibrations come from a rule of ours, which turns a gas's rigid motions into soft vibrations and is fitted to calculated ones, so their prefactors are only typical ones. On 919 calculated states, most of them outside that fit, it misses the free energy's thermal part by 12% on average (about 13-fold in a rate at 280 °C), and by far more with bulky ligands, so it's shifted to match a like calculated state where there is one. Where H₂ meets a precursor's fragment, the estimate for a top or an added product is instead the median of the like calculated ones, which misses those by 7% on average. Every site is taken to cover 0.2 nm², to match the calculated one, to ignore its neighbours and to trap each molecule that strikes it while it's empty. Desorption follows from that by detailed balance. “At once” marks a constant over kT/h, about 10¹³ s⁻¹, where this theory fails and no spread is given. A reaction's rate is how fast an unreacted site is converted for good, if that were its only reaction. A product can fall back until its by-product leaves, or until a further step uses it up, which is assumed to take a second. Only the time that a site spends unreacted is counted, unless a reaction's note says otherwise, so a rate can exceed that step's. The rate includes the wait for a molecule, so it can't exceed the collisions, and methods that all reach that limit may still differ on the barrier. Tunnelling, other conformers and a weakly bound molecule's free gliding are left out, so the spread isn't the whole error. These are single steps on an ideal face, and not rates of growth.", "celsius": [250, 400, 550], "pressures_Pa": {"precursor": 10, "co-reactant": 100}}, "surfaces": {"H-terminated Si": {"is": "Si(100)-(2×1), with one H on each dimer atom", "note": "This is the flat monohydride, whereas a wafer that was last cleaned in HF is rougher and richer in H.", "slab's_band_edges_from_the_vacuum_eV": {"r²SCAN+rVV10": {"highest_filled": -5.24, "lowest_empty": -3.56}, "HSE06-D3(BJ)": {"highest_filled": -5.49, "lowest_empty": -3.37}}}, "HfO₂": {"is": "amorphous HfO₂ with 6.7 OH per nm²", "note": "This is one patch of 1.2 nm² of one glass, whose sites differ from each other and from other patches'.", "slab's_band_edges_from_the_vacuum_eV": {"r²SCAN+rVV10": {"highest_filled": -5.69, "lowest_empty": -1.4}, "HSE06-D3(BJ)": {"highest_filled": -6.39, "lowest_empty": -1.07}}}}, "precursor_on_the_clean_surfaces": {"H-terminated Si": {"cell": "1.18 nm², 80 atoms before the gas, 2×2 k-points and 540 eV", "doubts": ["Some of these results are doubtful; see the notes after them."], "whole_molecule": {"held_by": "no bond or hydrogen bond, going by distances", "shortest_distances_Å": {"its Mo to the face's H": 2.64}, "binding_energy_eV": {"r²SCAN+rVV10": -0.44, "rev-vdW-DF2": -0.38, "optB88-vdW": -0.53, "HSE06-D3(BJ)": -0.64, "spread": "0.26 eV (59%)"}, "vibrations": "calculated", "desorption": {"log10_rate_constant_per_second": {"r²SCAN+rVV10": ["at once", "at once", "at once"], "rev-vdW-DF2": ["at once", "at once", "at once"], "optB88-vdW": [12.5, "at once", "at once"], "HSE06-D3(BJ)": [11.4, 12.5, 13.2]}}}, "fastest_reaction_by_r²SCAN+rVV10_at_400_C": {"equation": "Si–H* + MoO₂Cl₂ → Si–MoO₂Cl* + HCl, with one of its O inserted into a bond of the face", "doubts": ["Some of these results are doubtful; see the notes after them."], "sort": "exchange of its Cl with the face's Si–H", "lengths_at_its_top_Å": {"Si–H, parting": 1.5, "H–Cl, forming": 3.21, "Mo–Si, forming": 3.9}, "barrier_eV": {"r²SCAN+rVV10": 1.09, "rev-vdW-DF2": 1.1, "optB88-vdW": 1.1, "HSE06-D3(BJ)": 1.07, "spread": "0.03 eV (3%)"}, "reaction_energy_with_the_by_product_in_the_gas_eV": {"r²SCAN+rVV10": 0.76, "rev-vdW-DF2": 0.9, "optB88-vdW": 0.81, "HSE06-D3(BJ)": 0.13, "spread": "0.77 eV (101%)"}, "desorption_barrier_of_the_by_product_eV": {"r²SCAN+rVV10": 0.55, "rev-vdW-DF2": 0.45, "optB88-vdW": 0.49, "HSE06-D3(BJ)": 0.54, "spread": "0.10 eV (18%)"}, "vibrations": "calculated and estimated", "log10_prefactor_per_second_at_400_C": 12.9, "notes_on_the_results": {"doubts": ["The total spin changes on its way, and that crossing wasn't calculated.", "Its saddle is very loose, or another motion's."]}}, "log10_rate_of_the_fastest_reaction_per_site_per_second": {"r²SCAN+rVV10": [-6.5, -5.0, -4.0], "rev-vdW-DF2": [-6.4, -5.0, -4.1], "optB88-vdW": [-5.5, -4.4, -3.6], "HSE06-D3(BJ)": [-4.0, -3.2, -2.6], "spread": [2.5, 1.8, 1.5]}, "other_reactions": [{"equation": "Si–H* + MoO₂Cl₂ → Si–(MoO₂Cl₂·H)*", "r²SCAN+rVV10": {"reaction_energy_eV": -0.62}, "notes_on_the_results": {"doubts": ["At 400 °C its product mostly falls back."]}}, {"equation": "Si–H* + MoO₂Cl₂ → Si–Cl* + MoHO₂Cl", "r²SCAN+rVV10": {"reaction_energy_with_the_by_product_in_the_gas_eV": 0.55}}, {"equation": "MoO₂Cl₂ → MoOCl₂* + O*", "doubts": ["Some of these results are doubtful; see the notes after them."], "r²SCAN+rVV10": {"reaction_energy_eV": -1.03}, "notes_on_the_results": {"doubts": ["The total spin changes on its way, and that crossing wasn't calculated.", "Its reaction energy is that of a lower form of the product, to which no way was calculated."]}}, {"equation": "MoO₂Cl₂ → MoO₂Cl* + Cl*, opening one of the face's Si–Si bonds", "doubts": ["Some of these results are doubtful; see the notes after them."], "r²SCAN+rVV10": {"reaction_energy_eV": 0.0}, "notes_on_the_results": {"doubts": ["At 400 °C its product mostly falls back.", "Another proposed path, which might be lower, came to nothing in DFT.", "The total spin changes on its way, and that crossing wasn't calculated."]}}], "notes_on_the_results": {"doubts": ["The search for poses also met a reacted state (MoO₂Cl₂ → MoOCl₂(H)* + O*, with what it took from the face in brackets) at about -1.4 eV in r²SCAN+rVV10, below the bound molecule and every product on the surface that is given. No path to it is given, so the molecule may be held more firmly than these values and rates suggest."]}}, "HfO₂": {"cell": "1.19 nm², 105 atoms before the gas, 1×1 k-points and 540 eV", "doubts": ["Some of these results are doubtful; see the notes after them."], "whole_molecule": {"held_by": "2 bonds between its Mo and the face's O, 1 bond between its O and the face's Hf, 1 hydrogen bond between its Cl and the face's H and 1 hydrogen bond between its O and the face's H", "shortest_distances_Å": {"its Mo to the face's O": 2.07, "its O to the face's Hf": 2.21, "its Cl to the face's H": 2.14}, "its_most_stretched_bond": "Mo–Cl, by 9%", "bader_charge_of_the_bound_molecule_e": -0.22, "binding_energy_eV": {"r²SCAN+rVV10": -1.92, "rev-vdW-DF2": -1.5, "optB88-vdW": -1.7, "HSE06-D3(BJ)": -1.88, "ωB97M-V": -1.86, "spread": "0.42 eV (22%)"}, "vibrations": "calculated", "desorption": {"log10_prefactor_per_second_at_400_C": 18.1, "log10_rate_constant_per_second": {"r²SCAN+rVV10": [0.8, 4.7, 7.1], "rev-vdW-DF2": [4.8, 7.8, 9.7], "optB88-vdW": [3.0, 6.4, 8.5], "HSE06-D3(BJ)": [1.3, 5.0, 7.4], "ωB97M-V": [1.4, 5.1, 7.5], "spread": [4.0, 3.1, 2.6]}}}, "fastest_reaction_by_r²SCAN+rVV10_at_400_C": {"equation": "O–H* + MoO₂Cl₂ → O–MoO₂Cl* + HCl", "doubts": ["Some of these results are doubtful; see the notes after them."], "sort": "exchange of its Cl with the face's O–H", "lengths_at_its_top_Å": {"O–H, parting": 1.37, "H–Cl, forming": 1.44, "Mo–O, forming": 1.89}, "barrier_eV": {"r²SCAN+rVV10": 0.59, "rev-vdW-DF2": 0.48, "optB88-vdW": 0.54, "HSE06-D3(BJ)": 0.46, "ωB97M-V": 0.71, "spread": "0.25 eV (42%)"}, "reaction_energy_with_the_by_product_in_the_gas_eV": {"r²SCAN+rVV10": -1.02, "rev-vdW-DF2": -0.77, "optB88-vdW": -0.89, "HSE06-D3(BJ)": -1.1, "ωB97M-V": -1.01, "spread": "0.33 eV (32%)"}, "the_same_with_the_product_settled_to_a_lower_form_which_the_rates_do_not_use_eV": {"r²SCAN+rVV10": -1.22, "rev-vdW-DF2": -0.93, "optB88-vdW": -1.05, "HSE06-D3(BJ)": -1.31, "ωB97M-V": -1.21, "spread": "0.38 eV (31%)"}, "desorption_barrier_of_the_by_product_eV": {"r²SCAN+rVV10": 0.36, "rev-vdW-DF2": 0.33, "optB88-vdW": 0.36, "HSE06-D3(BJ)": 0.38, "ωB97M-V": 0.28, "spread": "0.10 eV (28%)"}, "vibrations": "calculated", "log10_prefactor_per_second_at_400_C": 12.4, "notes_on_the_results": {"doubts": ["An approximate top stands in for its transition state, so its rate is rough.", "Its top is a saddle that a separate search of ours found, and wasn't converged again here."]}}, "log10_rate_of_the_fastest_reaction_per_site_per_second": {"r²SCAN+rVV10": [4.2, 4.2, 4.1], "rev-vdW-DF2": [4.2, 4.2, 4.0], "optB88-vdW": [4.2, 4.2, 4.1], "HSE06-D3(BJ)": [4.2, 4.2, 4.1], "ωB97M-V": [4.2, 4.2, 4.1], "spread": [0.0, 0.0, 0.1]}, "other_reactions": [{"equation": "MoO₂Cl₂ → MoO₂Cl* + Cl*", "doubts": ["Some of these results are doubtful; see the notes after them."], "r²SCAN+rVV10": {"reaction_energy_eV": -1.87}, "notes_on_the_results": {"doubts": ["At 400 °C its product mostly falls back.", "One of its bonds parts where no saddle was located, so its saddle is that of another stage.", "Its saddle is very loose, or another motion's."]}}, {"equation": "O–H* + MoO₂Cl₂ → O–MoOCl₂(OH)*", "doubts": ["Some of these results are doubtful; see the notes after them."], "r²SCAN+rVV10": {"reaction_energy_eV": -1.96}, "notes_on_the_results": {"doubts": ["At 400 °C its product mostly falls back.", "Its reaction energy is that of a lower form of the product, to which no way was calculated."]}}], "notes_on_the_results": {"doubts": ["D3's coefficients for Mo switch near these structures, by a step of about 0.09 eV for each such atom, so HSE06-D3(BJ)'s values are less sure."]}}}, "co_reactant_on_the_clean_surface": {"H-terminated Si": {"cell": "1.18 nm², 80 atoms before the gas, 2×2 k-points and 510 eV", "whole_molecule": {"held_by": "no bond or hydrogen bond, going by distances", "shortest_distances_Å": {"its H to the face's H": 2.64}, "binding_energy_eV": {"r²SCAN+rVV10": -0.04, "rev-vdW-DF2": -0.05, "optB88-vdW": -0.07, "HSE06-D3(BJ)": -0.08, "ωB97M-V": -0.08, "spread": "0.04 eV"}, "vibrations": "calculated", "desorption": {"log10_prefactor_per_second_at_400_C": 12.2, "log10_rate_constant_per_second": {"r²SCAN+rVV10": [12.9, 12.7, 12.6], "rev-vdW-DF2": [12.8, 12.6, 12.5], "optB88-vdW": [12.6, 12.5, 12.4], "HSE06-D3(BJ)": [12.5, 12.4, 12.4], "ωB97M-V": [12.5, 12.4, 12.4], "spread": [0.4, 0.3, 0.2]}}}, "fastest_reaction_by_r²SCAN+rVV10_at_400_C": {"equation": "H₂ → H* + H*, opening one of the face's Si–Si bonds", "sort": "scission of its H–H bond", "lengths_at_its_top_Å": {"H–H, parting": 0.88, "Si–Si, parting": 3.15, "H–Si, forming": 1.79}, "barrier_eV": {"r²SCAN+rVV10": 2.54, "rev-vdW-DF2": 2.47, "optB88-vdW": 2.51, "HSE06-D3(BJ)": 2.5, "ωB97M-V": 2.72, "spread": "0.25 eV (10%)"}, "top_eV": {"r²SCAN+rVV10": 2.5, "rev-vdW-DF2": 2.42, "optB88-vdW": 2.44, "HSE06-D3(BJ)": 2.42, "ωB97M-V": 2.64, "spread": "0.22 eV (9%)"}, "reaction_energy_eV": {"r²SCAN+rVV10": -0.21, "rev-vdW-DF2": -0.17, "optB88-vdW": -0.25, "HSE06-D3(BJ)": -0.23, "ωB97M-V": -0.33, "spread": "0.16 eV (76%)"}, "vibrations": "calculated", "log10_prefactor_per_second_at_400_C": 10.5}, "log10_rate_of_the_fastest_reaction_per_site_per_second": {"r²SCAN+rVV10": [-20.1, -14.7, -11.2], "rev-vdW-DF2": [-19.3, -14.0, -10.7], "optB88-vdW": [-19.5, -14.2, -10.9], "HSE06-D3(BJ)": [-19.3, -14.0, -10.7], "ωB97M-V": [-21.5, -15.7, -12.1], "spread": [2.2, 1.7, 1.4]}}}, "co_reactant_on_what_the_precursor_leaves_at_250_C": {"H-terminated Si": {"the_fragment": "It's the product of Si–H* + MoO₂Cl₂ → Si–MoO₂Cl* + HCl, with one of its O inserted into a bond of the face. The fragment is taken as given. By r²SCAN+rVV10 at 250 °C and 10 Pa it forms at 10^-6.6 s⁻¹ for each site. That first reaction has doubts of its own. A faster one sends the precursor's centre back to the gas, and so leaves no fragment. μ-O is an oxo ligand that also binds the face. An atom that is called the face's may be the fragment's.", "cell": "1.18 nm², 83 atoms before the gas, 2×2 k-points and 540 eV", "whole_molecule": {"held_by": "2 bonds between its H and the face's Mo", "shortest_distances_Å": {"its H to the face's Mo": 1.82}, "its_most_stretched_bond": "H–H, by 19%", "binding_energy_eV": {"r²SCAN+rVV10": -0.22, "rev-vdW-DF2": -0.17, "optB88-vdW": -0.16, "HSE06-D3(BJ)": -0.28, "spread": "0.12 eV (55%)"}, "vibrations": "calculated", "desorption": {"log10_rate_constant_per_second": {"r²SCAN+rVV10": ["at once", "at once", "at once"], "rev-vdW-DF2": ["at once", "at once", "at once"], "optB88-vdW": ["at once", "at once", "at once"], "HSE06-D3(BJ)": ["at once", "at once", "at once"]}}}, "fastest_reaction_by_r²SCAN+rVV10_at_400_C": {"equation": "MoOCl(μ-O)* + H₂ → MoHO(μ-O)* + HCl", "sort": "transfer of its hydrogen to the fragment's Cl", "lengths_at_its_top_Å": {"H–H, parting": 1.87, "H–Cl, forming": 1.31, "Mo–H, forming": 1.76}, "barrier_eV": {"rev-vdW-DF2": 1.38, "optB88-vdW": 1.4, "HSE06-D3(BJ)": 1.36}, "top_eV": {"rev-vdW-DF2": 1.21, "optB88-vdW": 1.24, "HSE06-D3(BJ)": 1.08}, "reaction_energy_with_the_by_product_in_the_gas_eV": {"r²SCAN+rVV10": 1.45, "rev-vdW-DF2": 1.37, "optB88-vdW": 1.45, "HSE06-D3(BJ)": 1.34, "spread": "0.11 eV (8%)"}, "desorption_barrier_of_the_by_product_eV": {"r²SCAN+rVV10": 0.65, "rev-vdW-DF2": 0.58, "optB88-vdW": 0.61, "HSE06-D3(BJ)": 0.63, "spread": "0.07 eV (11%)"}, "vibrations": "calculated", "log10_prefactor_per_second_at_400_C": 13.6, "notes_on_the_results": {"doubts": ["A path with a saddle 1.18 eV lower was passed over, for its poorer product or its other stages."]}}, "log10_rate_of_the_fastest_reaction_per_site_per_second": {"r²SCAN+rVV10": [-6.8, -5.3, -3.5], "optB88-vdW": [-8.5, -5.7, -3.9], "HSE06-D3(BJ)": [-6.2, -4.5, -3.0]}, "other_reactions": [{"equation": "MoOCl(μ-O)* + H₂ → MoHCl(OH)(μ-O)*", "doubts": ["Some of these results are doubtful; see the notes after them."], "r²SCAN+rVV10": {"top_eV": 0.89, "reaction_energy_eV": -0.31}, "notes_on_the_results": {"doubts": ["At 400 °C its product mostly falls back.", "The total spin changes on its way, and that crossing wasn't calculated.", "Its path passes through a reacted state 0.6 eV below its product in r²SCAN+rVV10, in which the new bonds aren't yet those of the equation. The reaction may stop there, and that earlier step has no rate of its own here."]}}]}, "HfO₂": {"the_fragment": "It's the product of O–H* + MoO₂Cl₂ → O–MoO₂Cl* + HCl. The fragment is taken as given. By r²SCAN+rVV10 at 250 °C and 10 Pa it forms at 10^4.2 s⁻¹ for each site. That first reaction has doubts of its own. An atom that is called the face's may be the fragment's.", "cell": "1.19 nm², 108 atoms before the gas, 1×1 k-points and 540 eV", "doubts": ["Some of these results are doubtful; see the notes after them."], "whole_molecule": {"held_by": "no bond or hydrogen bond, going by distances", "shortest_distances_Å": {"its H to the face's Hf": 3.26}, "bader_charge_of_the_bound_molecule_e": 0.0, "binding_energy_eV": {"r²SCAN+rVV10": -0.11, "rev-vdW-DF2": -0.09, "optB88-vdW": -0.12, "HSE06-D3(BJ)": -0.13, "ωB97M-V": -0.13, "spread": "0.04 eV (36%)"}, "vibrations": "calculated", "desorption": {"log10_prefactor_per_second_at_400_C": 12.9, "log10_rate_constant_per_second": {"r²SCAN+rVV10": [12.9, 12.9, 12.9], "rev-vdW-DF2": ["at once", 13.1, 13.0], "optB88-vdW": [12.8, 12.9, 12.8], "HSE06-D3(BJ)": [12.7, 12.8, 12.8], "ωB97M-V": [12.7, 12.8, 12.8], "spread": [null, 0.3, 0.2]}}}, "fastest_reaction_by_r²SCAN+rVV10_at_400_C": {"equation": "MoO₂Cl* + H₂ → MoHO₂* + HCl", "sort": "transfer of its hydrogen to the fragment's Cl", "lengths_at_its_top_Å": {"H–H, parting": 0.98, "H–Cl, forming": 1.57, "Mo–H, forming": 1.86}, "barrier_eV": {"r²SCAN+rVV10": 1.25, "rev-vdW-DF2": 1.19, "optB88-vdW": 1.25, "HSE06-D3(BJ)": 1.26, "ωB97M-V": 1.45, "spread": "0.26 eV (21%)"}, "top_eV": {"r²SCAN+rVV10": 1.14, "rev-vdW-DF2": 1.1, "optB88-vdW": 1.13, "HSE06-D3(BJ)": 1.13, "ωB97M-V": 1.32, "spread": "0.22 eV (19%)"}, "reaction_energy_with_the_by_product_in_the_gas_eV": {"r²SCAN+rVV10": 1.45, "rev-vdW-DF2": 1.33, "optB88-vdW": 1.4, "HSE06-D3(BJ)": 1.32, "ωB97M-V": 1.21, "spread": "0.24 eV (17%)"}, "desorption_barrier_of_the_by_product_eV": {"r²SCAN+rVV10": 0.41, "rev-vdW-DF2": 0.37, "optB88-vdW": 0.4, "HSE06-D3(BJ)": 0.39, "ωB97M-V": 0.15, "spread": "0.26 eV (63%)"}, "vibrations": "calculated", "log10_prefactor_per_second_at_400_C": 10.5}, "log10_rate_of_the_fastest_reaction_per_site_per_second": {"r²SCAN+rVV10": [-7.9, -5.2, -3.6], "rev-vdW-DF2": [-7.3, -4.9, -3.4], "optB88-vdW": [-7.6, -5.1, -3.5], "HSE06-D3(BJ)": [-7.6, -5.1, -3.5], "ωB97M-V": [-9.5, -6.6, -4.7], "spread": [2.2, 1.7, 1.3]}, "other_reactions": [{"equation": "MoO₂Cl* + H₂ → MoHOCl(OH)*", "r²SCAN+rVV10": {"top_eV": 1.35, "reaction_energy_eV": 0.51}, "notes_on_the_results": {"doubts": ["At 400 °C its product mostly falls back."]}}], "notes_on_the_results": {"doubts": ["D3's coefficients for Mo switch near these structures, by a step of about 0.09 eV for each such atom, so HSE06-D3(BJ)'s values are less sure."]}}}, "comparison": {"about": "These are calculated steps on ideal slabs, and no forecast of whether or where a film grows, even where the methods agree. A rule that we built on such steps called 22 of 50 published cases of selective deposition rightly (44%), where always saying “no selectivity” gets 25. What follows comes from the same states as the rates above. The precursor's uptake is how often an empty site gains it for at least a second. Where the bound molecule stays that long, every collision is assumed to count, less any that a calculated saddle before that state turns back. Otherwise it's the collisions times the chance of its likeliest reaction that leaves its central atom there. It has a range where a product can fall back or carry that atom off, or where the whole molecule, if it ignored its neighbours, would fill most sites but leaves within a second, as the further step that uses that state up takes a second or no time. Where r²SCAN+rVV10 has a by-product leave within that second, its calculated exit is the further step, and gives no range.", "log10_of_the_precursor's_uptake_on_H-terminated Si_over_that_on_HfO₂": {"r²SCAN+rVV10": ["-10.8 to -7.9", "-9.2 to -7.1", "-8.1 to -6.5"], "rev-vdW-DF2": ["-11.4 to -7.9", "-9.7 to -7.1", "-8.4 to -6.5"], "optB88-vdW": ["-10.2 to -7.0", "-8.7 to -6.4", "-7.7 to -6.0"], "HSE06-D3(BJ)": ["-8.7 to -6.0", "-7.6 to -5.7", "-6.8 to -5.4"], "spread": [2.7, 2.1, 1.6]}, "at_400_C": "By r²SCAN+rVV10, on H-terminated Si the precursor is taken up by reacting (Si–H* + MoO₂Cl₂ → Si–MoO₂Cl* + HCl, with one of its O inserted into a bond of the face), at about 10^-5 s⁻¹, or at about 10^-3 s⁻¹ if the product of another path (Si–H* + MoO₂Cl₂ → Si–(MoO₂Cl₂·H)*), which can fall back, is used up at once. On H-terminated Si that reaction may have an easier way than the one that is given, so the rate may be too low. On H-terminated Si every H is taken to stay, but some may leave as H₂ at this temperature, and the uptake at the freed atoms, which is left out, could be far faster and so overturn any lead of the other face's. On H-terminated Si a reaction whose path wasn't found could be faster. On HfO₂ the precursor is taken up by reacting (O–H* + MoO₂Cl₂ → O–MoO₂Cl* + HCl), at very roughly 10^4 s⁻¹. On HfO₂ the top is approximate, so the rate is rough. Its calculated uptake is at least tenfold faster on HfO₂ by all 4 methods."}}